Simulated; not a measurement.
{"formula": "PrSiAs3", "space_group": "Pna2_1", "property": "orbital make-up of the electronic states", "method": {"name": "r²SCAN, with Löwdin's projections of the states", "program": "our DFT code", "known_error": "In our tests on 61 crystals, our DFT code and VASP agreed within 0.05 eV on a centre and 1 point on a share nine times in ten, but another choice of orbitals often changes a share by 10 to 60% of itself, and typically moves a centre by 0.1 eV, or by 0.3 for an early metal's d and 0.7 for a metal's p."}, "notes": ["Our DFT code projects the states on free atoms' orbitals, made orthogonal by Löwdin's method, and our own script averages over energy, so counts and shares are approximate.", "A shell's centre is the mean energy of the middle 80% of its filled states, over all its element's atoms, and its marks are the means around their 10% and 90% points. Its count includes its share of the bonds, so a formally empty shell has one too.", "Energies are from the Fermi level, and states are counted down to −17 eV. A shell may have gaps between its marks, so its centre is a mean and needn't be a level. Weight in a distant band can pull a mark far out, and the centre too.", "Densities of states are of both spins, and are converged to about 5%, except beside narrow peaks and in dips. Those at the Fermi level are averaged over about 0.1 eV, so beside a steep edge they take in its tail.", "The rest of the states lies in shells that aren't named, such as most elements' outer s, or in no orbital, as between the atoms. Most metals' empty p shells aren't projected on, so their neighbours' counts and shares take in part of that weight.", "The d shell of Pr is wide enough to take in part of the neighbours' states, so its weight in the filled states and at the Fermi level can be too high.", "The remaining notes are on the crystal's structure and ground state.", "Pr is calculated as trivalent, with its 4f electrons held in the core, so their moment and levels are left out. Its PAW file is pslibrary's, regenerated with an added f projector that was set by agreement with VASP."], "caution": "The crystal's structure or ground state is in some doubt; see the notes after the results.", "structure": {"cell": {"a": 6.038, "b": 26.496, "c": 5.933}, "sites": [["Pr", "4a", 0.0176, 0.0907, 0.0005], ["Pr", "4a", 0.0171, 0.4042, 0.5], ["Si", "4a", 0.0671, 0.7939, 0.0796], ["Si", "4a", 0.1068, 0.2918, 0.0785], ["As", "4a", 0.0213, 0.7895, 0.4733], ["As", "4a", 0.0116, 0.3743, 0.9973], ["As", "4a", 0.0209, 0.1234, 0.4971], ["As", "4a", 0.0622, 0.2866, 0.4724], ["As", "4a", 0.2062, 0.5017, 0.2161], ["As", "4a", 0.2078, 0.5016, 0.7898]], "relaxed_in": "r²SCAN", "starting_structure": "a calculated one from the Materials Project"}, "values": {"filled_shells": {"Pr 5d": {"electrons_per_atom": 2.0, "centre_eV": -2.56, "lower_mark_eV": null, "upper_mark_eV": -0.8}, "Si 3p": {"electrons_per_atom": 2.4, "centre_eV": null, "lower_mark_eV": null, "upper_mark_eV": -1.9}, "As 4s": {"electrons_per_atom": 1.6, "centre_eV": -10.74, "lower_mark_eV": -13.1, "upper_mark_eV": -5.7}, "As 4p": {"electrons_per_atom": 3.6, "centre_eV": -2.81, "lower_mark_eV": -6.5, "upper_mark_eV": -1.0}}, "states_at_the_fermi_level_per_eV_per_atom": 0.073, "mean_states_per_eV_per_atom_in_ranges_from_the_fermi_level": {"−1.5 to 0 eV": 0.49, "−0.3 to 0 eV": 0.11, "0 to 0.3 eV": 0.037, "0 to 1.5 eV": 0.16}, "shares_at_the_fermi_level_percent": {"As 4p": 78, "Pr 5d": 13, "As 4s": 4, "Si 3p": 1, "the rest": 4}, "states_at_the_fermi_level_per_eV_per_atom_of_its_element": {"Pr 5d": 0.046, "Si 3p": 0.005, "As 4s": 0.005, "As 4p": 0.095}}, "ground_state": {"method": "r²SCAN", "program": "our DFT code", "energy_above_hull_meV_per_atom": 30, "magnetic_order_without_4f_moments": "none"}, "notes_on_the_results": {"notes": ["Part of Si 3p lies far down, among the s bands, which pull its lower mark down to −11.7 eV, and can pull its centre too, which comes out at −5.18 eV, so neither is given as a value.", "Part of Pr 5d lies far down, among the s bands, which pull its lower mark down to −8.9 eV, so that isn't given as a value.", "Within 1.5 eV of the Fermi level the density of states, per eV and atom and averaged over about 0.1 eV, is highest (1.01) at −1.25 eV. Within 1.5 eV of the Fermi level it is lowest (0.034) at +0.15 eV.", "The remaining notes are on the crystal's structure and ground state.", "Learned potentials relaxed some other structures of this formula and put them higher, and DFT didn't calculate them, so one may still be lower."]}, "run_times": {"this_property": ["Our DFT code, r²SCAN single point with density of states (40 atoms, 108 k-points, 363-point k-mesh for the density of states): 15 min on 16 vCPUs (Intel Xeon)."]}}